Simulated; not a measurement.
{"title": "Selective deposition: MoO₂Cl₂ [dichlorodioxomolybdenum] on a layer of the inhibitor SiMe₃(NMe₂) [(dimethylamino)trimethylsilane] on dried amorphous SiO₂, with strained, exposed Si and 1.4 free OH per nm²", "layer": {"each_molecule_binds_by": "SiMe₃(NMe₂) → SiC₃H₉* + C₂H₆N*", "molecules_in_the_full_cell": 1, "molecules_per_nm2": 0.7, "note": "The layer is taken as given here, whether or not it would form and last at a process's temperature."}, "notation": "A star marks what is bound to the surface, and an inhibitor's group is written as its formula in square brackets.", "series": [{"series": "Selective deposition: MoO₂Cl₂ [dichlorodioxomolybdenum] on a layer of SiMe₃(NMe₂) [(dimethylamino)trimethylsilane] on each surface", "what_changes": "the surface"}, {"series": "Selective deposition: each precursor on a layer of SiMe₃(NMe₂) [(dimethylamino)trimethylsilane] on dried amorphous SiO₂, with strained, exposed Si and 1.4 free OH per nm²", "what_changes": "the precursor"}, {"series": "Selective deposition: MoO₂Cl₂ [dichlorodioxomolybdenum] on a layer of each inhibitor on dried amorphous SiO₂, with strained, exposed Si and 1.4 free OH per nm²", "what_changes": "the inhibitor"}], "method": {"slab": "The slab was cut from a glass that the learned potential PET-MAD-S 1.6 quenched from the melt, and that r²SCAN+rVV10 relaxed to zero stress. Its lower part is held, and the cut bonds there are capped with H or OH. That potential chose which silanols to condense, and annealed the top, and r²SCAN+rVV10 then chose among several forms. Learned potentials proposed the layer's packing. For this record DFT relaxed all but the 34 held atoms of the slab's 117 (Si₃₀C₅H₂₃NO₅₈), in a periodic cell of 12.05 by 12.04 Å at 91° (1.45 nm²) that is 27.5 Å high.", "dft": "Plane-wave PAW DFT, with a cutoff of 540 eV (around which the plane waves fade out), the Γ point alone, Gaussian smearing of 0.01 eV and a dipole correction. Each gas is one molecule in a box, at the same cutoff. Structures were converged on r²SCAN+rVV10's own forces, to 0.05 eV/Å, or at worst 0.1, unless a doubt says otherwise, by our optimiser, in which a learned potential only chooses the next point. Each energy is then a single point with a search for lower electronic states, magnetic ones included. The values in HSE06-D3(BJ), optB88-vdW and rev-vdW-DF2 are such single points on r²SCAN+rVV10's structures, and not those methods' own minima or saddles.", "search": "The structures were proposed by the potential PET-MAD (PET-MAD-S 1.6, learned from r²SCAN without spin), with D3(BJ) added. For binding, the whole precursor was dropped on the layer from up to 32 starts, and the lowest were briefly annealed with the layer. A reaction's own start counts as bound too, unless the potential's way in to it has a hump that would hinder it. A lower start behind such a hump is noted, or listed as a reaction if it binds by over 1.8 eV. Each search's energies count from the lowest, in DFT, of a few forms of the layer alone, among them any lower one that it had itself made. These reactions were searched, unless a note says otherwise: up to three sorts with the face itself, at the roomiest places that the layer leaves, and the likeliest of a few sorts of attack on the inhibitor. For each, the precursor was lowered into the layer from up to 32 starts, held with its bonds half made, and annealed. The lowest structures were climbed to saddles, or scanned along those bonds. Where the top was low, the precursor was also drawn back out by stages, to look for a higher point on its way in. DFT then converged the best path's top and its products, but didn't follow the path between them. A saddle has a negative curvature in DFT along the reacting bonds, and may have soft unstable motions besides. Where none was reached, the top is a structure that springs held, without the springs' energy, which can lie above or below the true saddle. Where the way in has a top too, the values are for the one whose free energy at 500 K is estimated to be higher, and each rate takes whichever is higher by its own method and temperature. A second learned potential also annealed some of the best structures, and its structure is used where DFT found that clearly lower. A lower pose or path, or another reaction altogether, may exist.", "states": "All of these are r²SCAN+rVV10's, unless a key names another method. An atom's number is its place in the cell, and a bonded neighbour is any atom within about 1.3 times the sum of the covalent radii, which at a saddle can be a mere contact. Energies count from the surface before the step, with any arriving gas far away. A slab's gap and edges are those of the whole thin slab at its k-points, surface states and underside included, so they aren't the material's own. The dipole is the whole cell's, and is positive where its positive end is on top. The room above a site is the mean distance to the inhibitors' nearest heavy atom from points 1.5, 3 and 4.5 Å above it, each counted up to 6 Å. Positions are those of the precursor and the atoms that hold it, with the vacuum along +z.", "rates": "Rates are by transition-state theory, from each named method's energies on r²SCAN+rVV10's structures, with a value for each temperature. The spread is the range of the methods' logarithms. rev-vdW-DF2 and optB88-vdW are close kin, so their agreement shows little. Gases are ideal, with their translation, rigid rotation, symmetry number and spin. Estimated vibrations come from a rule of ours, which turns a gas's rigid motions into soft vibrations and is fitted to calculated ones, so their prefactors are only typical ones. On 919 calculated states, most of them outside that fit, it misses the free energy's thermal part by 12% on average (about 13-fold in a rate at 280 °C), and by far more with bulky ligands, so it's shifted to match a like calculated state where there is one. Every site is taken to cover 0.2 nm², to match the calculated one, to ignore its neighbours and to trap each molecule that strikes it while it's empty. Desorption follows from that by detailed balance. “At once” marks a constant over kT/h, about 10¹³ s⁻¹, where this theory fails and no spread is given. A reaction's rate is how fast an unreacted site is converted for good, if that were its only reaction. A product can fall back until its by-product leaves, or until a further step uses it up, which is assumed to take a second. Only the time that a site spends unreacted is counted, so a rate can exceed that step's. The rate includes the wait for a molecule, so it can't exceed the collisions, and methods that all reach that limit may still differ on the barrier. Tunnelling, other conformers and a weakly bound molecule's free gliding are left out, so the spread isn't the whole error. These are single steps on an ideal face, and not rates of growth."}, "known_errors": ["This method's transition states missed our check against measurements: r²SCAN+rVV10 put 18 of 19, mostly of small molecules on silicon and metals, lower against the gas than experiments do, and was off by 0.38 eV on average (76% of their mean size, or 3.7 decades in a rate at 250 °C), and rev-vdW-DF2 by 0.30 eV (59%). A second check judged r²SCAN+rVV10's mean errors by pass marks that we fixed beforehand. Its measurements are mostly of small molecules, and its desorptions mostly of weakly bound ones, near 200 K. The 55 free-energy barriers to desorption from metals were 22% off, mostly too high, which passes, but is no better than guessing one value for all (rev-vdW-DF2 was 30% off, mostly too low, and misses). Without Au and Ag r²SCAN+rVV10's error is 32%, which would miss. The 31 on bare oxides and graphite were 18% off, which passes (rev-vdW-DF2 was 29% off, and misses). The 20 prefactors of desorption were 1.5 decades off, mostly too high, which only just passes, but is no better than guessing one value for all. The 16 free-energy barriers to a first reaction on metals were 26% off, mostly too low, which misses (rev-vdW-DF2 was 26% off, mostly too low, and misses). The 14 free-energy barriers to a layer's decomposition on metals were 51% off, mostly too high, which misses, and is no better than guessing one value for all (rev-vdW-DF2 was 50% off, and misses). The worst was four times too high, in a perfect layer that left its fragments no free site, and 3 more layers gave no value. The 10 chances that a precursor reacts at a collision were 4.2 decades off, too high in 8, which misses, and is no better than guessing one value for all (rev-vdW-DF2 was 4.0 decades off, too high in 8, and misses). About half of those references are our estimates from the dose that saturates a face, whereas the calculation is for its best site. The 12 chances that H₂ or CH₄ reacts at a collision with a metal were 1.6 decades off, too high in 12, which passes (rev-vdW-DF2 was 1.0 decades off, too high in 10, and passes). The 43 full layers' densities were 27% off, which misses. On metals the outcome was right for 42 of 43 molecules that react on heating, and 18 of 27 that leave whole, which misses. Another 5 of its slowest cases hadn't ended. No rate was checked for a precursor of Mo, Ru or Hf, on a native oxide, or for any precursor on a layer.", "The layer is one packing in a small periodic cell, on an ideal slab, and a missing molecule repeats in every cell. A real layer has a range of gaps, and boundaries and dirt, and can spread aside to make room. A co-reactant can also change it, as by hydrolysing a silane's remaining ligands. So these numbers don't say whether a real film grows. No barrier in a layer has been checked against a measurement.", "Forty cases on layers were searched again, from another seed and with twice the effort. In r²SCAN+rVV10, 76 bound states moved by 0.06 eV on average (5% of the binding), and three were lower by 0.2 to 0.9 eV. 126 reactions' tops moved by 0.15 eV (13% of their mean distance from the gas's level): 12 were lower by 0.2 to 1.3 eV, and 14 higher by 0.2 to 1.0. So the fastest rate at 250 °C moved over a hundredfold on 17 of 75 faces. Both searches share their potentials and their rules for sites, and can miss the same path.", "Outside the rates, energies are electronic ones, extrapolated to no smearing, with no zero-point, thermal or entropy terms and no spin–orbit coupling. They hold for this slab and coverage, and the slab's size wasn't varied for this case.", "These are calculated steps on ideal slabs, and no forecast of whether or where a film grows, even where the methods agree. A rule that we built on such steps called 22 of 50 published cases of selective deposition rightly (44%), where always saying “no selectivity” gets 25.", "The dried SiO₂ slab isn't in its lowest form. The values here count from the slab as it was prepared, unless they say otherwise."], "doubts": ["This is one patch of 1.5 nm² of one glass, whose sites differ from each other and from other patches'. It has strained small rings, and hollows about 5 Å deep. Its two silanols are a vicinal pair, with no hydrogen bond. One top Si is strongly flattened, and may be unusually reactive."], "on_the_full_layer": {"the_layer_alone": {"room_above_the_roomiest_site_Å": 4.7, "gap_eV": {"r²SCAN+rVV10": 4.19, "HSE06-D3(BJ)": 5.1}, "band_edges_from_the_vacuum_eV": {"r²SCAN+rVV10": {"highest_filled": -5.61, "lowest_empty": -1.42}, "HSE06-D3(BJ)": {"highest_filled": -6.32, "lowest_empty": -1.22}}, "dipole_e_Å": 0.05}, "binding": {"value": {"quantity": "adsorption energy of the whole precursor, which is negative where it binds", "eV": {"r²SCAN+rVV10": -0.87, "HSE06-D3(BJ)": -1.02, "optB88-vdW": -1.0, "rev-vdW-DF2": -0.75}, "agreement": "The slab's 4 methods with dispersion agree on the sign, and span 0.27 eV, or 31% of r²SCAN+rVV10's value."}, "held_by": "hydrogen bonding of its O to the face's H", "shortest_distances_Å": {"its O to the face's H": 1.94}, "height_of_its_Mo_above_the_undisturbed_layer's_highest_heavy_atom_Å": -1.9, "bader_charge_of_the_bound_molecule_e": -0.01}, "reactions": [{"sort": "a reaction in which the face's O–Si bond parts", "equation": "MoO₂Cl₂ → MoO₂Cl₂*, with new covalent bonds", "outcome": "DFT converged a saddle, which in the learned potential leads from the whole precursor to the products. On the way in between the inhibitors, the potential found no hump that lay above both its own top of the reaction and a level 1.1 eV under the gas.", "doubts": ["Some of these results are doubtful; see the notes after them."], "values": [{"quantity": "energy of the saddle, from the layer and the gas apart", "eV": {"r²SCAN+rVV10": -0.14, "HSE06-D3(BJ)": -0.13, "optB88-vdW": -0.12, "rev-vdW-DF2": 0.05}, "agreement": "The slab's 4 methods with dispersion disagree on the sign, and span 0.19 eV, or 136% of r²SCAN+rVV10's value."}, {"quantity": "barrier, from the bound precursor to the saddle", "eV": {"r²SCAN+rVV10": 0.73, "HSE06-D3(BJ)": 0.89, "optB88-vdW": 0.89, "rev-vdW-DF2": 0.8}, "agreement": "The slab's 4 methods with dispersion span 0.16 eV, or 22% of r²SCAN+rVV10's value."}, {"quantity": "reaction energy with all the products on the surface, from the layer and the gas apart", "eV": {"r²SCAN+rVV10": -1.71, "HSE06-D3(BJ)": -1.73, "optB88-vdW": -1.58, "rev-vdW-DF2": -1.37}, "agreement": "The slab's 4 methods with dispersion agree on the sign, and span 0.36 eV, or 21% of r²SCAN+rVV10's value."}], "states": [{"state": "the reaction's top", "energy_eV": -0.14, "lengths_Å": {"O120–Si79": 2.04, "O80–Si79": 1.8, "Mo118–O80": 2.23}, "height_of_its_Mo_above_the_undisturbed_layer's_highest_heavy_atom_Å": -0.1, "bonded_neighbours_Å": {"Si79": "O70 1.62, O94 1.63, O68 1.69, O80 1.80, O120 2.04", "O80": "Si75 1.69, Si79 1.80, Mo118 2.23", "Mo118": "O119 1.67, O120 1.74, O80 2.23, Cl122 2.25, Cl121 2.29", "O120": "Mo118 1.74, Si79 2.04"}, "bader_charges_e": {"Si79": 3.34, "O80": -1.6, "Mo118": 2.54, "O120": -0.96}, "gap_eV": {"r²SCAN+rVV10": 0.7, "HSE06-D3(BJ)": 1.7}, "dipole_e_Å": -0.17}, {"state": "the products on the surface", "energy_eV": -1.71, "lengths_Å": {"O120–Si79": 1.62, "O80–Si79": 3.87, "Mo118–O80": 1.88}, "height_of_its_Mo_above_the_undisturbed_layer's_highest_heavy_atom_Å": -0.4, "bonded_neighbours_Å": {"Si79": "O70 1.60, O94 1.61, O120 1.62, O68 1.64", "O80": "Si75 1.62, Mo118 1.88", "Mo118": "O119 1.66, O120 1.86, O80 1.88, Cl121 2.31, Cl122 2.31", "O120": "Si79 1.62, Mo118 1.86"}, "bader_charges_e": {"Si79": 3.35, "O80": -1.35, "Mo118": 2.66, "O120": -1.35}, "gap_eV": {"r²SCAN+rVV10": 0.74, "HSE06-D3(BJ)": 1.68}, "dipole_e_Å": -0.54}], "positions_Å": {"the reaction's top": "O68 11.68 6.17 13.31; O70 9.78 5.75 14.91; Si75 13.17 8.52 14.34; Si79 11.37 6.08 14.96; O80 12.16 7.64 15.37; O94 12.33 4.85 15.45; Mo118 12.03 7.64 17.60; O119 13.62 7.13 17.69; O120 11.05 6.36 16.96; Cl121 11.93 9.90 17.21; Cl122 11.34 7.76 19.74"}, "notes_on_the_results": {"doubts": ["Its saddle is so flat that the precursor's and the reacting atoms' vibrations show no unstable mode, so it may be only a shoulder."]}}, {"sort": "an attack at the N that anchors the inhibitor, with a ligand going to the face's Si", "equation": "[C₂H₆N]* + MoO₂Cl₂ → Cl* + [C₂H₆N]MoO₂Cl", "outcome": "DFT converged a saddle, which in the learned potential leads from the whole precursor to the products. On the way in between the inhibitors, the potential found no hump that lay above both its own top of the reaction and a level 1.1 eV under the gas.", "values": [{"quantity": "energy of the saddle, from the layer and the gas apart", "eV": {"r²SCAN+rVV10": 1.08, "HSE06-D3(BJ)": 1.08, "optB88-vdW": 1.07, "rev-vdW-DF2": 1.24}, "agreement": "The slab's 4 methods with dispersion agree on the sign, and span 0.17 eV, or 16% of r²SCAN+rVV10's value."}, {"quantity": "barrier, from the bound precursor to the saddle", "eV": {"r²SCAN+rVV10": 1.95, "HSE06-D3(BJ)": 2.1, "optB88-vdW": 2.07, "rev-vdW-DF2": 1.99}, "agreement": "The slab's 4 methods with dispersion span 0.15 eV, or 8% of r²SCAN+rVV10's value."}, {"quantity": "reaction energy with all the products on the surface, from the layer and the gas apart", "eV": {"r²SCAN+rVV10": -0.67, "HSE06-D3(BJ)": -0.87, "optB88-vdW": -0.84, "rev-vdW-DF2": -0.62}, "agreement": "The slab's 4 methods with dispersion agree on the sign, and span 0.25 eV, or 37% of r²SCAN+rVV10's value."}, {"quantity": "reaction energy with its last product in the gas, from the layer and the gas apart", "eV": {"r²SCAN+rVV10": 0.05, "HSE06-D3(BJ)": 0.04, "optB88-vdW": 0.1, "rev-vdW-DF2": 0.03}, "agreement": "The slab's 4 methods with dispersion agree on the sign, and span 0.07 eV, about a value near zero."}], "states": [{"state": "the reaction's top", "energy_eV": 1.08, "lengths_Å": {"Mo118–N110": 2.01, "Cl121–Si71": 2.15, "Mo118–Cl121": 2.77, "N110–Si71": 2.66}, "height_of_its_Mo_above_the_undisturbed_layer's_highest_heavy_atom_Å": -0.6, "bonded_neighbours_Å": {"Si71": "O78 1.62, O66 1.63, O65 1.64, Cl121 2.15", "N110": "C109 1.46, C111 1.48, Mo118 2.01", "Mo118": "O119 1.69, O120 1.69, N110 2.01, Cl122 2.29, Cl121 2.77", "Cl121": "Si71 2.15, Mo118 2.77"}, "bader_charges_e": {"Si71": 3.24, "N110": -1.17, "Mo118": 2.48, "Cl121": -0.74}, "gap_eV": {"r²SCAN+rVV10": 3.16, "HSE06-D3(BJ)": 4.11}, "dipole_e_Å": -0.25}, {"state": "the products on the surface", "energy_eV": -0.67, "lengths_Å": {"Mo118–N110": 1.9, "Cl121–Si71": 2.03, "Mo118–Cl121": 4.15, "N110–Si71": 6.93}, "height_of_its_Mo_above_the_undisturbed_layer's_highest_heavy_atom_Å": -1.1, "bonded_neighbours_Å": {"Si71": "O65 1.61, O78 1.61, O66 1.63, Cl121 2.03", "N110": "C109 1.45, C111 1.46, Mo118 1.90", "Mo118": "O120 1.69, O119 1.70, N110 1.90, Cl122 2.31", "Cl121": "Si71 2.03"}, "bader_charges_e": {"Si71": 3.3, "N110": -1.16, "Mo118": 2.47, "Cl121": -0.79}, "gap_eV": {"r²SCAN+rVV10": 3.53, "HSE06-D3(BJ)": 4.45}, "dipole_e_Å": -0.2}, {"state": "the surface without what leaves", "energy_eV": 0.05, "lengths_Å": {"Cl121–Si71": 2.04}, "bonded_neighbours_Å": {"Si71": "O78 1.61, O65 1.61, O66 1.63, Cl121 2.04", "Cl121": "Si71 2.04"}, "bader_charges_e": {"Si71": 3.3, "Cl121": -0.79}, "gap_eV": {"r²SCAN+rVV10": 5.68, "HSE06-D3(BJ)": 6.57}, "dipole_e_Å": -0.28}]}], "rates": {"celsius": [250, 400, 550], "gas_pressure_Pa": 10, "log10_collisions_with_a_site_per_second": [4.2, 4.2, 4.1], "the_whole_molecule": {"vibrations": "estimated", "entropy_of_adsorption_J_per_mol_K_at_400_C_and_1_bar": -163, "desorption": {"log10_prefactor_per_second_at_400_C": 16.4, "arrhenius_activation_energy_eV_at_400_C": {"r²SCAN+rVV10": 0.73, "rev-vdW-DF2": 0.6, "optB88-vdW": 0.86, "HSE06-D3(BJ)": 0.88}, "log10_rate_constant_per_second": {"r²SCAN+rVV10": [9.4, 11.0, 12.0], "rev-vdW-DF2": [10.6, 11.9, 12.7], "optB88-vdW": [8.1, 10.0, 11.2], "HSE06-D3(BJ)": [8.0, 9.9, 11.0], "spread": [2.6, 2.0, 1.7]}}, "log10_share_of_sites_taken_if_it_did_not_react": {"r²SCAN+rVV10": [-5.2, -6.8, -7.8], "rev-vdW-DF2": [-6.4, -7.7, -8.6], "optB88-vdW": [-3.9, -5.9, -7.1], "HSE06-D3(BJ)": [-3.7, -5.7, -6.9], "spread": [2.7, 2.0, 1.7]}}, "reactions": [{"equation": "MoO₂Cl₂ → MoO₂Cl₂*, with new covalent bonds", "note": "By r²SCAN+rVV10 at 400 °C its product mostly falls back, so its rate rests on the assumed further step, and would be higher if that is quicker.", "vibrations": "estimated", "over_its_transition_state_from_the_bound_molecule": {"log10_prefactor_per_second_at_400_C": 12.4, "arrhenius_activation_energy_eV_at_400_C": {"r²SCAN+rVV10": 0.79, "rev-vdW-DF2": 0.86, "optB88-vdW": 0.94, "HSE06-D3(BJ)": 0.95}, "log10_rate_constant_per_second": {"r²SCAN+rVV10": [4.8, 6.5, 7.6], "rev-vdW-DF2": [4.1, 5.9, 7.1], "optB88-vdW": [3.3, 5.3, 6.6], "HSE06-D3(BJ)": [3.2, 5.2, 6.5], "spread": [1.6, 1.3, 1.1]}}, "log10_reverse_rate_constant_per_second": {"r²SCAN+rVV10": [-2.4, 1.1, 3.3], "rev-vdW-DF2": [-1.0, 2.2, 4.2], "optB88-vdW": [-1.4, 1.8, 3.9], "HSE06-D3(BJ)": [-2.7, 0.8, 3.1], "spread": [1.7, 1.4, 1.1]}, "log10_rate_of_first_reaching_its_product_per_site_per_second": {"r²SCAN+rVV10": [-0.4, -0.4, -0.3], "rev-vdW-DF2": [-2.3, -1.8, -1.5], "optB88-vdW": [-0.6, -0.6, -0.5], "HSE06-D3(BJ)": [-0.5, -0.5, -0.4], "spread": [1.9, 1.4, 1.2]}, "log10_rate_per_site_per_second_if_it_were_the_only_reaction": {"r²SCAN+rVV10": [-0.4, -1.5, -3.6], "rev-vdW-DF2": [-2.3, -4.0, -5.7], "optB88-vdW": [-0.7, -2.4, -4.4], "HSE06-D3(BJ)": [-0.5, -1.4, -3.5], "spread": [1.9, 2.6, 2.2]}}, {"equation": "[C₂H₆N]* + MoO₂Cl₂ → Cl* + [C₂H₆N]MoO₂Cl, where the inhibitor's group is in square brackets", "vibrations": "estimated", "over_its_transition_state_from_the_bound_molecule": {"log10_prefactor_per_second_at_400_C": 12.4, "log10_rate_constant_per_second": {"r²SCAN+rVV10": [-7.0, -2.7, 0.1], "rev-vdW-DF2": [-7.4, -3.0, -0.2], "optB88-vdW": [-8.2, -3.6, -0.7], "HSE06-D3(BJ)": [-8.4, -3.8, -0.9], "spread": [1.4, 1.1, 1.0]}}, "log10_rate_per_site_per_second_if_it_were_the_only_reaction": {"r²SCAN+rVV10": [-12.2, -9.5, -7.8], "rev-vdW-DF2": [-13.7, -10.7, -8.8], "optB88-vdW": [-12.1, -9.5, -7.7], "HSE06-D3(BJ)": [-12.2, -9.5, -7.8], "spread": [1.6, 1.2, 1.1]}}]}}, "run_times": ["annealing of the layer with the learned potential PET-MAD and D3(BJ) (117 atoms): 279 s on 16 vCPUs (Intel Xeon).", "search for the precursor's poses on the layer with the learned potential PET-MAD and D3(BJ) (122 atoms): 847 s on 16 vCPUs (AMD EPYC).", "search for the precursor's reaction in the layer with the learned potential PET-MAD and D3(BJ), 2 runs (122 atoms): 1,515 to 1,734 s each on 16 vCPUs (Intel Xeon).", "r²SCAN+rVV10 relaxation of a molecule in the DFT code, with the learned potential PET-MAD choosing the steps, 2 runs (5 to 13 atoms): 22 to 39 s each on 8 vCPUs (AMD EPYC).", "r²SCAN+rVV10 single point of a molecule in the DFT code, with a search for lower electronic states, 2 runs (5 to 13 atoms): 33 to 47 s each on 8 vCPUs (AMD EPYC).", "r²SCAN+rVV10 relaxation, with the learned potential PET-MAD choosing the steps, 10 runs (109 to 122 atoms): 45 to 207 s each on 16 vCPUs (Intel Xeon).", "anneals by molecular dynamics, and relaxations with a learned potential, and not DFT, 4 runs (122 atoms): 108 to 138 s each on one shared H100.", "r²SCAN+rVV10 single point, with a search for lower electronic states, 7 runs (109 to 122 atoms): 108 to 233 s each on 16 vCPUs (Intel Xeon).", "r²SCAN+rVV10 search for a saddle in the DFT code, with the learned potential PET-MAD choosing the steps, 2 runs (122 atoms): 65 to 177 s each on 16 vCPUs (AMD EPYC, Intel Xeon).", "rev-vdW-DF2 single point, with a search for lower electronic states (117 atoms): 69 s on 16 vCPUs (AMD EPYC).", "optB88-vdW single point, with a search for lower electronic states (117 atoms): 40 s on 16 vCPUs (AMD EPYC).", "HSE06-D3(BJ) single point, with a search for lower electronic states (117 atoms): 648 s on 16 vCPUs (Intel Xeon).", "rev-vdW-DF2 single point of a molecule in the DFT code, with a search for lower electronic states, 2 runs (5 to 13 atoms): 16 to 30 s each on 8 vCPUs (AMD EPYC).", "optB88-vdW single point of a molecule in the DFT code, with a search for lower electronic states, 2 runs (5 to 13 atoms): 15 to 27 s each on 8 vCPUs (AMD EPYC).", "HSE06-D3(BJ) single point of a molecule in the DFT code, with a search for lower electronic states (5 atoms): 23 s on 8 vCPUs (AMD EPYC).", "HSE06-D3(BJ) single point of a molecule in the DFT code, with a search for lower electronic states (13 atoms): 54 s on 16 vCPUs (Intel Xeon).", "rev-vdW-DF2 single points on 6 structures in the DFT code, with a search for lower electronic states (122 atoms): 242 s on 16 vCPUs (AMD EPYC).", "optB88-vdW single points on 6 structures in the DFT code, with a search for lower electronic states (122 atoms): 753 s on 16 vCPUs (Intel Xeon).", "HSE06-D3(BJ) single points on 6 structures in the DFT code, with a search for lower electronic states (122 atoms): 4,061 s on 16 vCPUs (Intel Xeon).", "r²SCAN+rVV10 force constants by finite differences in the DFT code, 2 runs (117 to 122 atoms): 178 to 417 s each on 16 vCPUs (AMD EPYC).", "r²SCAN+rVV10 force constants by finite differences in the DFT code (5 atoms): 143 s on 8 vCPUs (AMD EPYC)."]}